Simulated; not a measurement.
{"formula": "Th3Ir2Ge4", "space_group": "C2/m", "property": "Mössbauer parameters", "of": {"nucleus": "193Ir"}, "method": {"name": "r²SCAN", "program": "dft", "known_error": "These runs use's own PAW data, which differ from the ground state's."}, "notes": ["Spin–orbit coupling is left out, which can move the gradients at and beside Th and Ir. In our tests it moved some heavy elements' by next to nothing, and Bi's in Bi₂Se₃ by over half."], "structure": {"cell": {"a": 11.129, "b": 4.331, "c": 8.364, "beta": 102.69}, "sites": [["Th", "2a", 0, 0, 0], ["Th", "4i", 0.3291, 0, 0.3455], ["Ir", "4i", 0.3846, 0, 0.7089], ["Ge", "4i", 0.0404, 0, 0.3713], ["Ge", "4i", 0.2847, 0, 0.9425]], "relaxed_in": "r²SCAN", "starting_structure": "a calculated one from the Alexandria database"}, "values": {"sites": {"Ir": {"isomer_shift_mm_per_s": 0.72, "quadrupole_splitting_mm_per_s": 5.25, "Vzz_1e21_V_per_m2": 33.4, "asymmetry": 0.34, "Vzz_axis": "at 76° to its shortest bond (to Ge)"}}}, "ground_state": {"method": "r²SCAN", "program": "dft", "energy_above_hull_meV_per_atom": 0, "magnetic_order": "none"}, "notes_on_the_results": {"notes": ["The parameters are for atoms at rest. Velocities are for the γ ray of 73 keV. The splitting has the sign of eQVzz, for the ground level's tabulated quadrupole moment Q of +751 mb (Stone, IAEA, INDC(NDS)-0833, 2021).", "By Löwdin's projections in the DFT code, Ir's d orbitals hold 8.04 electrons, and dxy + dx²−y² − (dxz + dyz)/2 − dz² is −0.09, with z along the axis of Vzz. These counts move charge from anions to cations, so they compare only between sites with like neighbours, and to about 0.03 electron. A positive imbalance makes Vzz more positive, but uneven p orbitals, which aren't counted, often outweigh it.", "The isomer shift is against Ir metal, from the density at the nucleus by a straight line that is fitted to the measured shifts of 7 sites. So few sites make the known error itself unsure, and five of them are complex ions, which we calculated in salts of our own choice."]}, "run_times": {"this_property": ["r²SCAN single point with electric field gradients (9 atoms, 2,304 k-points): 2.2 min on 16 vCPUs (Intel Xeon).", "r²SCAN single point with electric field gradients on a coarser k-mesh as a check (9 atoms, 1,080 k-points): 2.3 min on 4 vCPUs (Intel Xeon).", "r²SCAN single point (9 atoms, 480 k-points): 18 s on 16 vCPUs (Intel Xeon).", "Together these used 50 vCPU-minutes."]}}